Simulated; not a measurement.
{"material": "amorphous Sb₄₀Se₆₀", "family": "selector and phase-change alloys", "design": {"base": "Se", "second": "Sb", "second_percent": 40, "third": null, "third_percent": 0, "fourth": null, "fourth_percent": 0}, "nominal_atomic_percent": {"Sb": 40.0, "Se": 60.0}, "method": "One cell of this glass, which learned potentials quenched from the melt and DFT then relaxed. One cell's values scatter about the glass's. The melts were cooled under a load, which was chosen to bring six trial glasses near their measured densities. So fast a quench leaves more disorder than a real glass has, and the composition may really crystallise or unmix. VASP then calculated the cells in r²SCAN+rVV10 at one k-point, without spin. A cell counts as relaxed if no force is over 0.15 eV/Å. A learned potential proposes how the ions follow a strain or a field, and directions in which it slides are pinned. That can leave one cell's modulus a fifth too high. The moduli are Voigt's averages, an upper bound. Neighbours are counted within 0.4 Å of the sum of their covalent radii but not across four-membered rings, and their means are over the atoms. The mean bond length averages each kind of bond's median. The formation energy is from the elements' crystals and molecules, whose runs had their own cutoff and k-meshes, with no correction. The electrons' responses are plain r²SCAN's. The spectrum is of independent electrons on a finer mesh, with the empty bands raised by HSE06's shift. Tauc's line is fitted where α is 100,000 to 400,000 per cm. The index is at 1550 nm, from that spectrum alone. The index leaves out the defects' absorption, below the Tauc gap or under 0.25 eV in r²SCAN. A nearly gapless cell's index can be a fifth from the others'.", "check_against_measurements": {"summary": "Against measurements on chalcogenide films and glasses, this method's mean error, and its root-mean-square error in a change, were: density 3% low and 4% (32 cases, and 1 with no value); Young's modulus 14% low and 20% (32 cases); index 7% high and 11% (18 cases); dielectric constant κ 4% high and 24% (8 cases, and 2 with no value); Tauc gap 22% low and 29% (27 cases). Over amorphous materials of all sorts, they were 1% high and 2% for 50 bond lengths, and 1% high and 13% for 53 coordination numbers. Between like materials the Tauc gap did no better than predicting no change. There were too few cases to judge dielectric constant κ. No formation energy or thermal conductivity was compared.", "properties": {"density": {"bar": "met", "least_change_taken_as_resolved": "10%"}, "Young's modulus": {"bar": "missed, with an error in a change of 20%, against a bar of 13% and 44% for predicting no change", "least_change_taken_as_resolved": "22%"}, "refractive index": {"bar": "missed, with an error in a change of 11%, against a bar of 3.5% and 22% for predicting no change", "least_change_taken_as_resolved": "13%"}, "mean bond length": {"bar": "missed, with an error in a change of 2.7% among films, against a bar of 2% and 22% for predicting no change", "least_change_taken_as_resolved": "4%"}, "mean coordination number": {"bar": "missed, with an error in a change of 13% (15% among films), against a bar of 10% and 69% for predicting no change", "least_change_taken_as_resolved": "17%"}}, "failed": {"Tauc gap, between like materials": "an error in a change of 29%, against a bar of 9% and 24% for predicting no change"}}, "atoms_in_the_cell": {"Sb": 40, "Se": 60}, "density_g_per_cm3": 5.216, "youngs_modulus_gpa": 17.087, "mean_coordination": 2.66, "mean_bond_length_angstrom": 2.65, "formation_energy_ev_per_atom": -0.191, "refractive_index": 3.305, "tauc_gap_ev": 1.385, "bulk_modulus_gpa": 14.692, "shear_modulus_gpa": 6.541, "hse06_gap_between_levels_at_gamma_ev": 0.522, "failures": ["It gave no response to a field. Its gap in r²SCAN is under 0.25 eV, which is too narrow for a finite field."], "structure_from_the_learned_potential": {"cubic_cell_side_angstrom": 14.512, "positions_angstrom": {"Sb": [[12.061, 12.983, 8.706], [14.351, 3.933, 14.283], [12.557, 7.564, 0.501], [4.132, 6.919, 3.74], [9.834, 6.011, 11.218], [5.843, 0.51, 6.457], [8.319, 2.788, 8.145], [10.925, 9.009, 13.12], [5.471, 5.8, 0.374], [5.46, 11.906, 14.097], [0.064, 10.62, 10.627], [2.159, 8.184, 7.424], [2.818, 0.605, 4.051], [3.427, 4.577, 6.832], [10.684, 1.808, 14.339], [14.129, 2.596, 3.472], [0.151, 6.69, 11.05], [2.435, 10.554, 4.379], [3.562, 12.79, 11.139], [0.427, 13.675, 1.414], [11.829, 6.351, 7.741], [11.764, 2.445, 7.751], [12.569, 11.47, 5.11], [12.313, 12.869, 13.726], [0.403, 0.715, 7.769], [2.018, 10.095, 0.486], [4.897, 11.546, 7.63], [7.354, 2.355, 11.591], [11.718, 5.449, 4.052], [8.729, 11.57, 5.881], [6.456, 13.807, 2.577], [7.151, 9.053, 11.908], [7.662, 6.314, 3.426], [1.312, 1.058, 12.073], [8.022, 6.937, 7.935], [3.797, 5.186, 10.322], [5.13, 1.73, 0.167], [8.268, 2.6, 4.107], [10.04, 9.526, 3.004], [8.122, 12.104, 9.496]], "Se": [[12.901, 2.161, 13.054], [5.506, 1.89, 4.287], [6.41, 12.36, 4.745], [1.86, 4.156, 8.918], [14.03, 5.17, 2.865], [12.364, 9.124, 4.028], [6.012, 5.509, 5.222], [8.548, 8.127, 13.901], [11.704, 4.813, 9.829], [8.691, 0.612, 2.483], [2.678, 7.269, 11.386], [9.527, 5.351, 6.526], [8.091, 11.475, 12.033], [1.514, 3.644, 12.241], [0.598, 9.852, 6.05], [3.168, 0.229, 13.766], [7.561, 5.352, 10.051], [1.678, 2.696, 5.122], [12.284, 5.591, 13.427], [7.484, 11.805, 1.189], [0.069, 12.671, 8.237], [8.889, 1.055, 6.191], [13.316, 1.543, 9.675], [5.697, 2.574, 8.196], [9.906, 8.118, 9.365], [6.923, 10.036, 8.429], [14.113, 7.914, 8.818], [10.481, 6.87, 2.019], [7.007, 0.47, 13.364], [9.205, 3.634, 12.912], [1.982, 8.565, 2.694], [0.575, 13.667, 3.99], [9.03, 1.031, 9.977], [5.976, 13.522, 9.31], [12.349, 14.117, 1.572], [8.649, 9.053, 5.236], [3.148, 10.839, 9.401], [1.265, 12.221, 12.381], [10.884, 3.158, 3.243], [14.301, 11.028, 1.349], [2.796, 0.552, 9.973], [11.445, 10.779, 7.355], [3.524, 5.084, 1.898], [13.268, 4.284, 6.678], [5.035, 9.431, 13.391], [4.646, 6.508, 8.217], [10.32, 14.287, 12.783], [3.628, 11.885, 1.522], [7.412, 4.512, 1.531], [4.24, 9.27, 5.83], [6.106, 8.077, 2.309], [10.715, 11.065, 0.184], [3.267, 14.097, 6.431], [10.292, 12.324, 3.923], [14.285, 8.83, 12.564], [5.03, 3.771, 13.159], [1.196, 2.053, 1.487], [12.744, 0.59, 6.169], [1.713, 6.263, 5.704], [12.087, 11.444, 10.878]]}}, "structure_relaxed_by_dft": {"cubic_cell_side_angstrom": 14.516, "positions_angstrom": {"Sb": [[12.126, 13.106, 8.754], [14.454, 4.028, 14.33], [12.59, 7.686, 0.474], [3.893, 6.997, 3.867], [9.978, 5.963, 11.327], [5.742, 0.357, 6.306], [7.773, 3.026, 7.974], [10.895, 9.03, 13.074], [5.144, 5.878, 0.489], [5.564, 11.908, 14.106], [0.18, 10.513, 10.636], [2.291, 8.13, 7.448], [2.738, 0.564, 3.928], [3.611, 4.35, 6.825], [10.794, 1.636, 14.32], [14.011, 2.495, 3.558], [0.244, 6.597, 11.026], [2.457, 10.593, 4.423], [3.666, 12.781, 11.261], [0.316, 13.694, 1.304], [11.896, 6.303, 7.735], [11.694, 2.394, 7.868], [12.648, 11.489, 5.193], [12.373, 12.825, 13.423], [0.453, 0.679, 7.794], [2.088, 10.114, 0.327], [4.941, 11.492, 7.757], [7.327, 2.611, 11.636], [11.613, 5.471, 4.006], [8.874, 11.67, 5.937], [6.389, 13.871, 2.562], [7.164, 9.082, 11.853], [7.543, 6.487, 3.387], [1.215, 0.936, 12.098], [8.151, 7.03, 8.063], [3.77, 4.871, 10.337], [5.153, 1.659, 0.14], [8.194, 2.711, 4.043], [10.142, 9.635, 3.007], [8.178, 12.257, 9.556]], "Se": [[12.954, 2.302, 13.086], [5.392, 1.89, 4.253], [6.479, 12.461, 4.751], [1.812, 4.124, 8.76], [13.923, 5.05, 2.856], [12.441, 9.151, 4.07], [5.904, 5.701, 5.22], [8.548, 8.152, 13.874], [11.829, 4.785, 9.857], [8.591, 0.703, 2.441], [2.789, 7.002, 11.475], [9.591, 5.341, 6.665], [8.131, 11.498, 12.055], [1.476, 3.498, 12.155], [0.728, 9.894, 6.216], [3.139, 0.194, 13.813], [7.634, 5.464, 10.158], [1.622, 2.628, 5.108], [12.39, 5.621, 13.5], [7.576, 11.918, 1.223], [0.113, 12.63, 8.314], [8.757, 1.265, 6.203], [13.365, 1.472, 9.722], [5.218, 2.369, 8.244], [10.094, 8.106, 9.412], [7.142, 10.15, 8.402], [14.286, 7.948, 8.835], [10.489, 6.99, 2.015], [7.01, 0.535, 13.197], [9.286, 3.691, 12.953], [1.943, 8.566, 2.775], [0.443, 13.681, 3.884], [8.815, 1.435, 9.786], [5.934, 13.545, 9.258], [12.224, 14.088, 1.387], [8.706, 9.176, 5.199], [3.354, 10.671, 9.619], [1.427, 12.03, 12.52], [10.715, 3.273, 3.041], [14.424, 10.922, 1.388], [2.747, 0.437, 10.011], [11.402, 10.869, 7.411], [3.324, 5.055, 2.16], [13.193, 4.13, 6.636], [5.086, 9.442, 13.393], [4.751, 6.241, 8.288], [10.537, 14.379, 12.417], [3.685, 11.829, 1.478], [7.217, 4.698, 1.496], [4.336, 9.199, 5.688], [5.856, 8.173, 2.393], [10.822, 11.124, 0.09], [3.219, 13.876, 6.222], [10.443, 12.416, 3.956], [14.371, 8.703, 12.571], [4.881, 3.829, 13.317], [1.092, 2.001, 1.54], [12.661, 0.419, 6.336], [1.881, 6.232, 5.621], [12.198, 11.348, 10.887]]}}, "run_times": ["melt and quench on a learned NEP in LAMMPS, and an anneal on PET-MAD-S 1.6, 6 runs (100 atoms): 774 to 1,370 s each on 4 vCPUs (AMD EPYC, Intel Xeon).", "r²SCAN+rVV10 relaxation in VASP, 6 runs (100 atoms): 333 to 1,267 s each on 16 vCPUs (AMD EPYC, Intel Xeon).", "r²SCAN response to a field in VASP, 3 runs (100 atoms): 1,428 to 6,536 s each on 16 vCPUs (AMD EPYC, Intel Xeon).", "r²SCAN+rVV10 force constants in VASP, 3 runs (100 atoms): 419 to 495 s each on 16 vCPUs (AMD EPYC, Intel Xeon).", "r²SCAN+rVV10 elastic constants in VASP, 6 runs (100 atoms): 641 to 1,276 s each on 16 vCPUs (AMD EPYC, Intel Xeon).", "HSE06 levels in VASP, 4 runs (100 atoms): 137 to 197 s each on 16 vCPUs (AMD EPYC, Intel Xeon).", "r²SCAN optical spectrum in VASP, 4 runs (100 atoms): 421 to 654 s each on 16 vCPUs (AMD EPYC, Intel Xeon).", "r²SCAN response to a field in VASP, with no result: 73 s on 16 vCPUs (Intel Xeon)."]}